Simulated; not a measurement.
{"formula": "InGaTe3", "space_group": "Cc", "property": "Pockels effect", "method": {"name": "r²SCAN perturbation theory for χ⁽²⁾, the Raman tensors and the Born charges, and r²SCAN+rVV10 finite displacements for the vibrations at Γ, in a clamped cell at 0 K and at low optical frequency", "program": "The DFT code, with our own scripts for combining those by Veithen, Gonze and Ghosez's formula", "known_error": "In our tests on three crystals whose gaps in r²SCAN are under 1.5 eV, CdSe's r was 0.9 times the measured one, GaAs's 1.4 times, and CuCl's had the wrong sign."}, "notes": ["r is in Voigt's notation, with x along a, y along b and z normal to both. Symmetry gives the entries that aren't listed, and all change sign in the inverted crystal.", "Each largest value is over all polarisations of the light and directions of the field. The field's sense, which isn't given, is the one that makes r positive, and its parts' signs follow that.", "A field E changes the refractive index n by −n³rE/2.", "The electrons' and the ions' parts are given for the six largest entries only.", "The values leave out spin–orbit coupling.", "The remaining notes are on the crystal's structure and ground state.", "Without spin–orbit coupling, a narrow gap in r²SCAN+rVV10 of a compound of Sb, Te, Hg or Tl can be too wide as well as too narrow.", "With spin–orbit coupling a gap in r²SCAN+rVV10 is usually too narrow, so it needn't be nearer the real one than the gap without."], "structure": {"cell": {"a": 7.439, "b": 12.891, "c": 7.454, "beta": 110.14}, "sites": [["In", "4a", 0, 0.0895, 0], ["Ga", "4a", 0.0264, 0.2515, 0.5003], ["Te", "4a", 0.1097, 0.4162, 0.3521], ["Te", "4a", 0.1444, 0.2715, 0.8813], ["Te", "4a", 0.18, 0.085, 0.4014]], "relaxed_in": "r²SCAN+rVV10", "starting_structure": "a calculated one, made by putting other elements into a structure from the Materials Project or the Crystallography Open Database and relaxing it with the learned potential PET-OMat"}, "values": {"largest_r_pm_per_V": 14.7, "largest_n3r_pm_per_V": 477, "largest_n3r_over_the_permittivity_along_the_field_pm_per_V": 31.1, "of_the_largest_r": {"light_polarised": "at θ = 4° from z and φ = 0° from x", "field": "at θ = 5° from z and φ = 180° from x", "electrons_part_pm_per_V": 10.6, "ions_part_pm_per_V": 4.05, "clamped_permittivity_along_the_field": 15.4, "vibrations_that_give_most": [{"frequency_cm-1": 33, "part_pm_per_V": 2.19, "kinetic_energy": "73% on Te and 19% on In"}, {"frequency_cm-1": 56, "part_pm_per_V": 1.69, "kinetic_energy": "76% on Te and 17% on In"}, {"frequency_cm-1": 107, "part_pm_per_V": 1.23, "kinetic_energy": "93% on Te"}]}, "r_pm_per_V": {"r33": -14.6, "r21": -7.08, "r62": -6.42, "r23": 6.35, "r42": 4.38, "r51": 3.09, "r13": 2.72, "r11": 2.48, "r31": 0.95, "r53": -0.82}, "electrons_parts_pm_per_V": {"r33": -10.7, "r21": -5.81, "r62": -5.65, "r23": 3.94, "r42": 3.66, "r51": 2.7}, "ions_parts_pm_per_V": {"r33": -3.88, "r21": -1.28, "r62": -0.77, "r23": 2.42, "r42": 0.72, "r51": 0.39}, "refractive_indices_for_light_polarised": {"along b": 3.024, "at θ = 73° from z and φ = 180° from x": 3.077, "at θ = 17° from z and φ = 0° from x": 3.196}}, "ground_state": {"method": "r²SCAN+rVV10", "program": "dft", "energy_above_hull_meV_per_atom": 3, "magnetic_order": "none"}, "notes_on_the_results": {"notes": ["The electrons' response keeps r²SCAN's own gap, which is about 1.0 eV on its k-mesh, though a mesh can miss the band edges. The cell is clamped, as above its acoustic resonances, so the part that a piezoelectric strain adds is left out.", "The product n³r is largest for about the same light and field as r.", "The ratio of n³r to the clamped permittivity along the field is largest for about the same light and field as r."]}, "run_times": {"this_property": ["r²SCAN DFPT Raman tensors and χ⁽²⁾ with their ground state (10 atoms, 3×3×3 k-mesh, 6×6×6 k-mesh for the density and further k-points of its own for the field's response): 41 min on 16 vCPUs (Intel Xeon).", "r²SCAN+rVV10 finite-difference Γ-point phonons with their ground state (10 atoms, 80 k-points): 3.0 min on 16 vCPUs (AMD EPYC).", "r²SCAN DFPT permittivity and Born charges with their ground state (10 atoms, 80 k-points, 7×7×7 k-mesh for the density and further k-points of its own for the field's response): 10 s on one H100 GPU.", "Together these used 12 vCPU-hours and 10 s of an H100."]}}